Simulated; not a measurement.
{"formula": "Rh2CuSb", "space_group": "Fm-3m", "property": "optical response and colour of a metal", "method": {"name": "r²SCAN", "program": "dft", "known_error": "In our tests on 21 metals, its reflectance near 633 nm missed the measured one by 4 percentage points in the median, but by 19 to 28 in copper, TiN and AuAl₂, and in an earlier test by 38 in VN."}, "notes": ["The spectrum is that of independent particles, without local fields or spin–orbit coupling. The free electrons' damping isn't calculated, but taken as 0.1 eV. The transitions between bands are smeared by 0.1 eV, and their lifetimes, which would smooth peaks and dips, are left out.", "A reflectance is a flat surface's at normal incidence, and the colour is that of its mirror reflection in daylight. They and ε are means over polarisations. The film is free-standing and has that mean ε, and the sunlight is AM1.5G. The sphere is far smaller than the wavelength, and a value for a range is a mean over photon energy. The dip is the lowest clear local minimum from 390 to 750 nm, and its place is only rough.", "r²SCAN puts the filled d bands of Cu too high, so any transitions from them begin too low, in a true metal by some tenths of an eV. These are the figures of the magnetic order that is given, and can change much with that order. The plasma energy and colour can be far off if the moments are false.", "The lowest plasmon is taken as the first energy at which ε₁ rises through zero with an ε₂ under 2, or under 5 if that zero is sharp. The strongest peak of energy loss can lie far higher. Over 8 eV ε₁ often grazes zero, so the plasmon can be many eV wide, and another zero could have counted. Its energy hasn't been tested against measurement."], "caution": "The crystal's structure or ground state is in some doubt; see the notes after the results.", "values": {"unscreened_plasma_energy_of_free_electrons_eV": 5.15, "lowest_plasmon_eV": 18.55, "interband_onset_eV": null, "reflectance_percent": {"450 nm": 37, "550 nm": 44, "633 nm": 56, "650 nm": 57}, "permittivity_at_633_nm": {"ε1": -4.6, "ε2": 15}, "dip_in_reflectance": {"wavelength_nm": 440, "reflectance_percent": 37}, "interband_ε2": {"0.5 eV": 16, "0.75 eV": 24, "1 eV": 22, "1.25 eV": 24, "1.5 eV": 24, "2 eV": 14, "3 eV": 11, "5 eV": 8.1}, "plasmonic_quality_−ε1/ε2_at_633_nm": 0.31, "colour_CIELAB": {"L*": 74, "a*": 6, "b*": 10, "C*": 11}, "sunlight_absorbed_by_an_opaque_piece_percent": 45, "daylight_through_a_10_nm_film_percent": 37, "absorption_of_a_small_sphere_in_water_um2_per_um3": {"400 to 700 nm": 19, "700 to 1350 nm": 6.0}, "mean_interband_ε2_from_800_to_2500_nm": 23}, "structure": {"cell": {"a": 6.164}, "sites": [["Rh", "8c", 0.25, 0.25, 0.25], ["Cu", "4a", 0, 0, 0], ["Sb", "4b", 0.5, 0.5, 0.5]], "relaxed_in": "r²SCAN", "starting_structure": "a calculated one from the Materials Project"}, "ground_state": {"method": "r²SCAN", "program": "dft", "energy_above_hull_meV_per_atom": 22, "magnetic_order": "ferromagnetic", "kind_of_order_is_decided_in_this_method": false}, "notes_on_the_results": {"notes": ["The mean ε₁ first rises through zero at 2.30 eV, but with an ε₂ of 11 that is too damped to count as a plasmon. The lowest zero that is sharp, or has little loss, is the plasmon at 18.55 eV.", "Up to 8 eV, the mean ε₂ of the transitions between bands has local peaks of 24 at 1.3 eV, 12 at 3.5 eV, 9.6 at 5.2 eV and 9.3 at 6.5 eV. It is already over 1 at 0.3 eV, the lowest energy that is looked at, so no onset is given. A clear window, in which it stays under 1 just above the plasmon, is looked for only where the plasmon lies under 5 eV.", "Between 0.5 and 5 eV, a small sphere of it in water absorbs with its most prominent peak at 4.11 eV, where its cross-section for each volume is 47 μm² per μm³ and ε is 0.70 + 6.7i. The sphere's plasmon needs ε₁ near −3.5 and a small ε₂.", "The remaining notes are on the crystal's structure and ground state.", "The crystal lies 22 meV per atom above another structure of this formula, one from OQMD in space group I4/mmm.", "The magnetic order is undecided, since the lowest states are too close to rank with confidence. DFT often gives a metal weak moments that the real one lacks, so this one's may not be real."]}, "run_times": {"this_property": ["r²SCAN single point with independent-particle optics (4 atoms, 15×15×15 k-mesh, 65 bands, k·p interpolation between the k-points, spin-polarised): 78 s on 4 vCPUs (AMD EPYC)."]}}